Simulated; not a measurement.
{"formula": "C16H14N2O4S", "space_group": "P-1", "property": "effective masses", "method": {"name": "r²SCAN+rVV10 without spin–orbit coupling or phonons, as the bare bands' conductivity masses, averaged over each edge's carriers at 300 K", "program": "The DFT code and BoltzTraP2 26.3.1"}, "notes": ["A carrier's mass is the harmonic mean over directions.", "The distance to the next band is the least at one k-point, among the states within 0.1 eV of the edge.", "A density-of-states mass gives the effective density of states at 300 K, and can lie under the conductivity mass where a band isn't parabolic.", "Values are capped at 50 mₑ. A heavier mass is only rough, and the interpolation's noise can make it far too light.", "Coordinates of k are in the reciprocal axes of the conventional cell.", "The remaining notes are on the crystal's structure and ground state.", "In a crystal of molecules, the gap in r²SCAN+rVV10 was typically 35 to 45% narrower than by G₀W₀ in our tests."], "structure": {"cell": {"a": 6.709, "b": 9.662, "c": 11.77, "alpha": 78.11, "beta": 74.24, "gamma": 80.86}, "sites": [["C", "2i", 0.0828, 0.0201, 0.2898], ["C", "2i", 0.1063, 0.7549, 0.3518], ["C", "2i", 0.1363, 0.9435, 0.6356], ["C", "2i", 0.1565, 0.6332, 0.2874], ["C", "2i", 0.1621, 0.4893, 0.3314], ["C", "2i", 0.1746, 0.8431, 0.1489], ["C", "2i", 0.1999, 0.6859, 0.1649], ["C", "2i", 0.2136, 0.3978, 0.248], ["C", "2i", 0.2524, 0.5962, 0.0812], ["C", "2i", 0.2589, 0.4502, 0.1254], ["C", "2i", 0.2856, 0.2318, 0.85], ["C", "2i", 0.2872, 0.378, 0.8147], ["C", "2i", 0.3424, 0.1434, 0.7633], ["C", "2i", 0.3436, 0.438, 0.6942], ["C", "2i", 0.4064, 0.2026, 0.6423], ["C", "2i", 0.404, 0.3493, 0.609], ["H", "2i", 0.1161, 0.0924, 0.2041], ["H", "2i", 0.1269, 0.4476, 0.4265], ["H", "2i", 0.1395, 0.8548, 0.5902], ["H", "2i", 0.1942, 0.0308, 0.3393], ["H", "2i", 0.1911, 0.0329, 0.5667], ["H", "2i", 0.222, 0.2843, 0.2798], ["H", "2i", 0.2354, 0.1848, 0.9437], ["H", "2i", 0.2391, 0.447, 0.8814], ["H", "2i", 0.2658, 0.9621, 0.8913], ["H", "2i", 0.2848, 0.6377, -0.014], ["H", "2i", 0.3011, 0.3757, 0.0631], ["H", "2i", 0.3392, 0.5525, 0.6688], ["H", "2i", 0.4498, 0.393, 0.5144], ["H", "2i", 0.456, 0.1365, 0.5737], ["O", "2i", 0.0624, 0.7563, 0.4587], ["O", "2i", 0.195, 0.9315, 0.0576], ["O", "2i", 0.2711, 0.7541, 0.8003], ["O", "2i", 0.4745, 0.1236, 0.3722], ["N", "2i", 0.1174, 0.8771, 0.2636], ["N", "2i", 0.3268, 0.9967, 0.802], ["S", "2i", 0.3299, 0.8815, 0.7172]], "relaxed_in": "r²SCAN+rVV10", "starting_structure": "a measured one from the Crystallography Open Database"}, "values": {"electron_mass_mₑ": 14, "electron_masses_by_direction_mₑ": {"along [1−10]": 5.7, "at 19° from the normal to the ab plane": 45, "at 21° from [111]": "over 50"}, "electron_density_of_states_mass_mₑ": 12, "effective_density_of_conduction_states_at_300_K_per_cm3": 1.1e+21, "conduction_bottom_at": "zone-boundary point k = (0, 0, 0.5)", "distance_to_the_next_conduction_band_eV": 0.0, "hole_mass_mₑ": 8.2, "hole_masses_by_direction_mₑ": {"along a": 3.0, "at 21° from c": 46, "at 14° from the normal to the ac plane": "over 50"}, "hole_density_of_states_mass_mₑ": 9.4, "effective_density_of_valence_states_at_300_K_per_cm3": 7.2e+20, "valence_top_at": "zone-boundary point k = (0, 0.5, 0.5)", "distance_to_the_next_valence_band_eV": 0.0}, "ground_state": {"method": "r²SCAN+rVV10", "program": "dft", "energy_above_hull_meV_per_atom": 216, "magnetic_order": "none"}, "notes_on_the_results": {"notes": ["Electrons, whose edge lies at the zone-boundary point k = (0, 0, 0.5): 5.73 mₑ along [1−10], 44.8 at 19° from the normal to the ab plane and 68 at 21° from [111], with a harmonic mean of 14.2. Their density-of-states mass, with all bands and valleys, is 12.2 mₑ. At the edge's own wavevector, the next band lies 0.19 eV higher. Among the states within 0.1 eV of the edge, that vertical distance falls to zero.", "Holes, whose edge lies at the zone-boundary point k = (0, 0.5, 0.5): 2.98 mₑ along a, 45.6 at 21° from c and 110 at 14° from the normal to the ac plane, with a harmonic mean of 8.17. Their density-of-states mass, with all bands and valleys, is 9.38 mₑ. At the edge's own wavevector, the next band lies 0.05 eV lower. Among the states within 0.1 eV of the edge, that vertical distance falls to zero.", "The remaining notes are on the crystal's structure and ground state.", "Its volume ends 6% smaller than in the measured structure from which it began. The calculation leaves out thermal and zero-point expansion."], "on_the_method": {"known_error": "We have no test on crystals of molecules or on bands as narrow as its electrons' and holes', whose masses depend strongly on the functional, and whose real carriers often hop as small polarons."}}, "run_times": {"this_property": ["r²SCAN+rVV10 single point with band energies, 6 runs (74 atoms, 18 k-points): from 9 s (bands at 1 k-point) to 82 s (bands at 320 k-points) on 16 vCPUs (AMD EPYC), summing to 4.2 min.", "BoltzTraP2, band interpolation and Boltzmann transport (74 atoms, 4 bands, 380 irreducible k-points): 3 s on 4 vCPUs (Intel Xeon).", "Together these used 68 vCPU-minutes."]}}